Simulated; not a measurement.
{"conductor": "Ir (fcc)", "boundary": "Σ3 (110) twist boundary", "disorientation_deg": 60.0, "series": ["The resistance of grain boundaries in Ir (fcc): twist on (110)", "The resistance of the Σ3 (110) twist boundary in cubic conductors"], "method": "Landauer transmission at zero bias between two semi-infinite perfect crystals, from plane-wave PAW DFT in our DFT code, in r²SCAN, PBEsol, LAK (the meta-GGA of Lebeda, Aschebrock and Kümmel) and PBEsol+SOC (with spin–orbit coupling), all on one structure. The junction's potential comes from a slab of 212 atoms, with about 15 Å or more of each crystal, k-points that span 38 Å or more, a Gaussian smearing of 0.1 eV and no search for lower electronic states. In PBEsol and PBEsol+SOC the program then solved that slab again with Fermi–Dirac occupations at 300 K, on k-points that it chose for an error of 1% in the resistance. Each crystal's potential comes from a bulk run of its own. The plane waves fade out smoothly around 570 eV in r²SCAN, 330 eV in PBEsol, 570 eV in LAK and 330 eV in PBEsol+SOC. The conductance per area, G, is averaged over the electrons' energies at 300 K, with the atoms at rest, and is summed over 397 inequivalent k-points in r²SCAN, which the program refined. With G₁ and G₂ the perfect crystals' ballistic conductances, the specific resistance is 1/G − (1/G₁ + 1/G₂)/2, a formula that takes the arriving electrons' directions to be randomised. 1 fΩ m² is 10⁻¹⁵ Ω m². In r²SCAN and LAK we left out the program's second self-consistent run, at 300 K and on refined k-points.", "structure_found_by": "The clean boundary is flat, ordered and at 0 K. 8,459 trials on interatomic potentials, ranked by the learned potential PET-MAD, proposed its forms. r²SCAN relaxed the best in a periodic bicrystal, whose boundaries are about 13 Å apart, and this is the lowest that ended soundly, or the simplest that ties with it. It was then set between two perfect crystals at r²SCAN's lattice, which were held at the offset of that bicrystal's grains, and r²SCAN relaxed the 18 Å between them again, in a slab with about 7 Å or more of each.", "tests": "On 15 ordered grain boundaries in 11 conductors, 25 Å of each crystal in the slab changed the resistance by at most 0.5%. Relaxing a region about 10 Å thicker around each of those boundaries changed its resistance by at most 2%. As a second code, SIESTA with TBtrans repeated 200 of our smaller ordered boundaries in PBEsol, on the same structures and by the same formula. Of those, 95 had a guest, and 183 were drawn at random. It gave no result on 2 more. Our DFT code's whole resistance differed from SIESTA's by a median 1.3%, and by at most 20%.", "lab_check": "This method missed its lab check. As a share of what measured polycrystals show for each boundary crossed, which is itself uncertain by up to twofold, the median resistance of clean coincidence boundaries was about 90% in Al, 20% in Cu and 20% in Ni. Against less certain measurements it was about 50% in Au and 80% in Mo. Aluminium's coherent twin resisted 9 times as much as in its one measurement, in each of two programs. Earlier studies by this method missed too, as real boundaries in bulk metals resisted more than the calculated ones.", "doubts": ["Some of these results are doubtful; see the notes after them."], "results": {"r²SCAN": {"specific_resistance_fOhm_m2": 0.613, "conductance_per_fOhm_m2": 0.9007, "perfect_crystal's_ballistic_conductance_per_fOhm_m2": 2.01, "percent_of_channels_reflected": 55.2, "percent_that_must_reflect_for_want_of_a_channel_at_the_same_wavevector_of_this_cell": 4.0, "program's_estimate_of_the_k_sum's_error_in_the_conductance_percent": 0.9}, "PBEsol": {"specific_resistance_fOhm_m2": 0.6, "conductance_per_fOhm_m2": 0.9153, "perfect_crystal's_ballistic_conductance_per_fOhm_m2": 2.03, "percent_of_channels_reflected": 54.9, "percent_that_must_reflect_for_want_of_a_channel_at_the_same_wavevector_of_this_cell": 4.0, "program's_estimate_of_the_k_sum's_error_in_the_conductance_percent": 0.8}, "LAK": {"specific_resistance_fOhm_m2": 0.64, "conductance_per_fOhm_m2": 0.8734, "perfect_crystal's_ballistic_conductance_per_fOhm_m2": 1.98, "percent_of_channels_reflected": 55.9, "percent_that_must_reflect_for_want_of_a_channel_at_the_same_wavevector_of_this_cell": 3.5, "program's_estimate_of_the_k_sum's_error_in_the_conductance_percent": 0.9}, "PBEsol+SOC": {"specific_resistance_fOhm_m2": 0.635, "conductance_per_fOhm_m2": 0.8656, "perfect_crystal's_ballistic_conductance_per_fOhm_m2": 1.92, "percent_of_channels_reflected": 55.0, "percent_that_must_reflect_for_want_of_a_channel_at_the_same_wavevector_of_this_cell": 4.0, "program's_estimate_of_the_k_sum's_error_in_the_conductance_percent": 0.9}}, "range_across_methods_as_percent_of_their_mean": 6.5, "resistivity_that_one_such_boundary_across_a_line_every_10_nm_would_add_uOhm_cm": {"r²SCAN": 6.13, "PBEsol": 6.0, "LAK": 6.4, "PBEsol+SOC": 6.35}, "copper_calculated_likewise": {"boundary": "Σ3 (110) twist boundary", "specific_resistance_fOhm_m2": {"r²SCAN": 0.117, "PBEsol": 0.118, "LAK": 0.121}, "this_boundary's_over_that": {"r²SCAN": 5.2, "PBEsol": 5.1, "LAK": 5.3}}, "the_boundary": {"about": "In r²SCAN, for the clean boundary in the periodic bicrystal. A bond joins atoms within 3.28 Å. An atom is disturbed if its neighbours lie, as a root mean square, over a tenth of the shortest bond from their places in either grain.", "lattice_constants_A": [3.845, 3.845, 3.845], "energy_J_m2": 1.29, "excess_volume_A3_per_A2": 0.35, "repeat's_area_A2": 62.7, "the_boundary's_plane_is": "no mirror or glide plane", "disturbed_atoms_per_nm2": 38.3, "net_bonds_missing_per_nm2": 25.5, "shortest_distances_A": {"bicrystal": {"Ir–Ir": 2.56}, "bulk": {"Ir–Ir": 2.72}}}, "its_electrons": {"method": "r²SCAN", "percent_reflected_at_0.15_eV_below_the_Fermi_level_at_it_and_0.15_eV_above": [56, 55, 54], "least_and_most_Bader_charge_e": {"between_the_crystals": {"Ir": [-0.03, 0.02]}, "in_the_lower_crystal": {"Ir": 0.0}}}, "structure": {"repeat_in_the_plane_A": [[9.4182, 0.0, 0.0], [0.0, 6.6597, 0.0]], "lower_crystal": {"fills_the_heights_below_A": 4.484, "vectors_A": [[-1.5697, -2.2199, 0.0], [3.1394, -2.2199, 0.0], [-0.7849, 2.2199, 1.3594]], "atoms_A": [["Ir", 4.317, 4.44, 6.523]]}, "atoms_between_A": [["Ir", 5.103, 2.217, 5.152], ["Ir", 8.242, -0.002, 5.157], ["Ir", 1.957, 4.441, 5.174], ["Ir", 3.531, 0.002, 5.152], ["Ir", 6.676, 4.438, 5.174], ["Ir", 0.391, 2.222, 5.158], ["Ir", 4.317, 4.439, 6.524], ["Ir", 7.458, 2.218, 6.518], ["Ir", 1.176, 0.001, 6.518], ["Ir", 2.748, 2.225, 6.512], ["Ir", 5.886, -0.006, 6.512], ["Ir", 9.026, 4.439, 6.538], ["Ir", 5.107, 2.221, 7.858], ["Ir", 0.395, 2.222, 7.869], ["Ir", 3.527, -0.002, 7.858], ["Ir", 8.238, -0.004, 7.868], ["Ir", 1.951, 4.441, 7.904], ["Ir", 6.683, 4.437, 7.904], ["Ir", 7.477, 2.221, 9.223], ["Ir", 2.751, 2.237, 9.238], ["Ir", 1.156, -0.003, 9.223], ["Ir", 5.882, 6.641, 9.238], ["Ir", 4.317, 4.439, 9.238], ["Ir", 9.026, 4.439, 9.296], ["Ir", 5.102, 2.21, 10.524], ["Ir", 3.531, 0.008, 10.524], ["Ir", 0.426, 2.238, 10.617], ["Ir", 8.207, 6.64, 10.617], ["Ir", 6.61, 4.44, 10.667], ["Ir", 2.024, 4.437, 10.667], ["Ir", 7.44, 2.201, 11.895], ["Ir", 1.194, 0.016, 11.895], ["Ir", 2.805, 2.197, 11.905], ["Ir", 5.829, 0.021, 11.905], ["Ir", 9.026, 4.439, 12.086], ["Ir", 5.135, 3.37, 12.813], ["Ir", 3.498, 5.505, 12.813], ["Ir", 0.426, 2.178, 13.278], ["Ir", 8.208, 0.04, 13.278], ["Ir", 4.316, 1.108, 13.999], ["Ir", 7.512, 3.35, 14.183], ["Ir", 1.122, 5.525, 14.183], ["Ir", 5.902, 5.531, 14.193], ["Ir", 2.731, 3.345, 14.194], ["Ir", 6.731, 1.11, 15.427], ["Ir", 1.902, 1.105, 15.427], ["Ir", 3.497, 5.566, 15.474], ["Ir", 5.136, 3.308, 15.474], ["Ir", 8.24, 5.539, 15.567], ["Ir", 0.393, 3.336, 15.568], ["Ir", 4.317, 1.107, 16.796], ["Ir", 9.026, 1.107, 16.847], ["Ir", 1.173, 5.562, 16.854], ["Ir", 7.46, 3.313, 16.854], ["Ir", 5.867, 5.549, 16.869], ["Ir", 2.767, 3.325, 16.869], ["Ir", 6.658, 1.106, 18.178], ["Ir", 1.975, 1.109, 18.178], ["Ir", 3.528, 5.55, 18.216], ["Ir", 8.235, 5.546, 18.226], ["Ir", 5.105, 3.324, 18.216], ["Ir", 0.399, 3.328, 18.226], ["Ir", 4.317, 1.107, 19.554], ["Ir", 9.026, 1.107, 19.565], ["Ir", 1.178, 5.553, 19.582], ["Ir", 5.885, 5.544, 19.576], ["Ir", 2.748, 3.33, 19.576], ["Ir", 7.456, 3.321, 19.582], ["Ir", 5.1, 3.326, 20.929], ["Ir", 8.24, 5.544, 20.932], ["Ir", 1.968, 1.108, 20.91], ["Ir", 6.666, 1.106, 20.91], ["Ir", 0.394, 3.33, 20.932], ["Ir", 3.534, 5.548, 20.929], ["Ir", 2.746, 3.326, 22.295], ["Ir", 5.888, 5.548, 22.295], ["Ir", 9.026, 1.107, 22.273], ["Ir", 4.317, 1.107, 22.284], ["Ir", 7.455, 3.325, 22.293], ["Ir", 1.18, 5.548, 22.293]], "upper_crystal": {"fills_the_heights_above_A": 22.965, "vectors_A": [[1.5697, -2.2199, 0.0], [3.1394, 2.2199, 0.0], [-2.3546, 0.0, 1.3594]], "atoms_A": [["Ir", 7.457, 3.326, 19.566]]}}, "notes_on_the_results": {"doubts": ["In PBEsol+SOC: the program didn't reach its target for the k-points.", "In the transmission's longer slab r²SCAN leaves a force of 0.10 eV/Å on a relaxed atom."]}, "run_times": ["r²SCAN relaxation between two leads, in our DFT code (140 atoms): 19 s on one H200.", "transmission in our DFT code, with no result as it passed its time limit, 2 runs: 7,204 s each on one H200.", "transmission in our DFT code, with no result as it passed its time limit: 36,004 s on 32 vCPUs (AMD EPYC).", "r²SCAN transmission in our DFT code (212 atoms): 260 s on one H200.", "PBEsol transmission in our DFT code (212 atoms): 3,185 s on one H200.", "LAK transmission in our DFT code, in which at least one calculation stopped for want of memory (212 atoms): 926 s on 32 vCPUs (AMD EPYC).", "LAK transmission in our DFT code (212 atoms): 267 s on one H200.", "PBEsol+SOC transmission in our DFT code (212 atoms): 4,536 s on one H200."]}